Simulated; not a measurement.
{"formula": "ZnInGa2", "space_group": "P2_1/m", "property": "optical response and colour of a metal", "method": {"name": "r²SCAN", "program": "dft", "known_error": "In our tests on 21 metals, its reflectance near 633 nm missed the measured one by 4 percentage points in the median, but by 19 to 28 in copper, TiN and AuAl₂, and in an earlier test by 38 in VN."}, "notes": ["The spectrum is that of independent particles, without local fields or spin–orbit coupling. The free electrons' damping isn't calculated, but taken as 0.1 eV. The transitions between bands are smeared by 0.1 eV, and their lifetimes, which would smooth peaks and dips, are left out.", "A reflectance is a flat surface's at normal incidence, and the colour is that of its mirror reflection in daylight. They and ε are means over polarisations. The film is free-standing and has that mean ε, and the sunlight is AM1.5G. The sphere is far smaller than the wavelength, and a value for a range is a mean over photon energy.", "The lowest plasmon is taken as the first energy at which ε₁ rises through zero with an ε₂ under 2, or under 5 if that zero is sharp. The strongest peak of energy loss can lie far higher. Over 8 eV ε₁ often grazes zero, so the plasmon can be many eV wide, and another zero could have counted. Its energy hasn't been tested against measurement."], "structure": {"cell": {"a": 4.07, "b": 8.201, "c": 4.921, "beta": 108.58}, "sites": [["Zn", "2e", 0.2549, 0.25, 0.4329], ["In", "2e", 0.9181, 0.25, 0.8617], ["Ga", "4f", 0.3351, 0.5338, 0.7164]], "relaxed_in": "r²SCAN", "starting_structure": "a calculated one from the Alexandria database"}, "values": {"unscreened_plasma_energy_of_free_electrons_eV": 8.57, "least_unscreened_plasma_energy_over_polarisations_eV": 8.27, "polarisation_of_plasmon_and_onset": "none, as they are those of the mean ε", "lowest_plasmon_eV": 12.58, "interband_onset_eV": null, "reflectance_percent": {"450 nm": 87, "550 nm": 87, "633 nm": 85, "650 nm": 85}, "permittivity_at_633_nm": {"ε1": -42, "ε2": 28}, "interband_ε2": {"0.5 eV": 138, "0.75 eV": 103, "1 eV": 81, "1.25 eV": 68, "1.5 eV": 46, "2 eV": 26, "3 eV": 7.7, "5 eV": 1.5}, "plasmonic_quality_−ε1/ε2_at_633_nm": 1.5, "colour_CIELAB": {"L*": 94, "a*": -1, "b*": -1, "C*": 1}, "sunlight_absorbed_by_an_opaque_piece_percent": 14, "daylight_through_a_10_nm_film_percent": 10, "width_of_hyperbolic_range_eV": 0.0, "absorption_of_a_small_sphere_in_water_um2_per_um3": {"400 to 700 nm": 4.0, "700 to 1350 nm": 1.3}, "mean_interband_ε2_from_800_to_2500_nm": 84}, "ground_state": {"method": "r²SCAN", "program": "dft", "energy_above_hull_meV_per_atom": 89, "magnetic_order": "none"}, "notes_on_the_results": {"notes": ["The free electrons' plasma energy is 8.57 eV (8.7 at 52° from c, 8.7 along b and 8.3 at 33° from a). With the transitions between bands, the lowest plasmon lies at 12.58 eV, where the mean ε₁ rises through zero and ε₂, with the free electrons' part, is 0.22.", "The mean ε₂ of the transitions between bands is already over 1 at 0.3 eV, the lowest energy that is looked at, so no onset is given. A clear window, in which it stays under 1 just above the plasmon, is looked for only where the plasmon lies under 5 eV.", "At 633 nm, by axis, ε is −52 + 19i nearly perpendicular to the ab plane, −40 + 30i along b and −35 + 35i at 6° from a. Depending on the polarisation, the reflectance runs from 81 to 91%, a contrast of 10 points.", "The absorption of a small sphere of it in water has no strong, clear peak between 0.5 and 5 eV, but rises to 50 μm² per μm³ by 5 eV. The sphere's plasmon needs ε₁ near −3.5 and a small ε₂."]}, "run_times": {"this_property": ["r²SCAN single point with independent-particle optics (8 atoms, 384 k-points, 100 bands, k·p interpolation between the k-points): 3.3 min on 4 vCPUs (AMD EPYC)."]}}